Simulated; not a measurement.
{"series": "Ni adatoms at steps of Pd", "what_changes": "the step", "about": "These values are gathered from the members' own records, and the series may have further members that aren't given here. A pair of members is compared in the methods that have both. The methods disagree on it if two put it in opposite orders, each by more than any stated margin, and it's otherwise too close to tell if one is within that margin. Signs are counted likewise. A percentage is null where the mean size is within the margin. Agreement between methods doesn't show that they're right.", "quantities": [{"quantity": "barrier for hopping along the step's foot, in eV", "methods_and_checks": ["Plane-wave PAW in the DFT code. Sites and paths were searched on a learned potential that was corrected to each member's first method, and were converged in every semilocal one, while any hybrid's values are single points. The steps lie only four to six rows apart, and wider terraces weren't tried. That, the slab's thinness and its k-mesh can each move a small value by a large part of itself. A barrier for hopping is the highest saddle on the lowest route that was found from the adatom's lowest site to a copy of it, less that site's energy. Against 5 measured barriers along steps, r²SCAN+rVV10's median error is 35% (0.27 eV), and against 10 measured Ehrlich–Schwoebel barriers it is 0.15 eV (120% of their mean size), with 0.68 eV the worst. PBEsol's are 39% and 136%, and RPBE's 30% and 98%. Always guessing the median measured value would err by 18% and 0.05 eV (44%), so both miss our marks. It was noticed afterwards that one measured descent probably counts from a trap at the step's brink. Counted so, r²SCAN+rVV10's median error falls to 0.10 eV (85%), which still misses. Real steps have kinks, at which descent can be easier."], "members": [{"member": "a B step (with a triangular microfacet) of Pd(111)", "note": "Its own record lists a doubt.", "PBEsol": 0.394, "r²SCAN+rVV10": 0.405, "RPBE": 0.33}, {"member": "a close-packed step of Pd(100)", "note": "Its own record lists a doubt.", "PBEsol": 0.653, "r²SCAN+rVV10": 0.575, "RPBE": 0.538}, {"member": "an A step (with a square microfacet) of Pd(111)", "note": "Its own record lists a doubt.", "PBEsol": 0.609, "r²SCAN+rVV10": 0.498, "RPBE": 0.494}], "agreement": {"margin": 0.02, "all methods": {"on_each_member's_sign": {"agree": 3, "disagree": 0}, "on_each_pair's_order": {"agree": 3, "disagree": 0}}, "r²SCAN+rVV10 against PBEsol": {"on_each_member's_sign": {"agree": 3, "disagree": 0}, "on_each_pair's_order": {"agree": 3, "disagree": 0}, "mean_difference": -0.0593, "mean_absolute_difference_as_percent_of_the_mean_size": 12.1, "mean_absolute_difference_in_changes_between_members_as_percent_of_their_mean_size": 47.1}, "RPBE against PBEsol": {"on_each_member's_sign": {"agree": 3, "disagree": 0}, "on_each_pair's_order": {"agree": 3, "disagree": 0}, "mean_difference": -0.098, "mean_absolute_difference_as_percent_of_the_mean_size": 17.8, "mean_absolute_difference_in_changes_between_members_as_percent_of_their_mean_size": 19.7}}}, {"quantity": "Ehrlich–Schwoebel barrier, by a hop, in eV", "methods_and_checks": ["Plane-wave PAW in the DFT code. Sites and paths were searched on a learned potential that was corrected to each member's first method, and were converged in every semilocal one, while any hybrid's values are single points. The steps lie only four to six rows apart, and wider terraces weren't tried. That, the slab's thinness and its k-mesh can each move a small value by a large part of itself. An Ehrlich–Schwoebel barrier is the descent's saddle less that of the terrace's hop. Against 5 measured barriers along steps, r²SCAN+rVV10's median error is 35% (0.27 eV), and against 10 measured Ehrlich–Schwoebel barriers it is 0.15 eV (120% of their mean size), with 0.68 eV the worst. PBEsol's are 39% and 136%, and RPBE's 30% and 98%. Always guessing the median measured value would err by 18% and 0.05 eV (44%), so both miss our marks. It was noticed afterwards that one measured descent probably counts from a trap at the step's brink. Counted so, r²SCAN+rVV10's median error falls to 0.10 eV (85%), which still misses. Real steps have kinks, at which descent can be easier."], "members": [{"member": "a B step (with a triangular microfacet) of Pd(111)", "note": "Its own record lists a doubt.", "PBEsol": 0.605, "r²SCAN+rVV10": 0.645, "RPBE": 0.503}, {"member": "a close-packed step of Pd(100)", "note": "Its own record lists a doubt.", "PBEsol": 0.282, "r²SCAN+rVV10": 0.364, "RPBE": 0.225}, {"member": "an A step (with a square microfacet) of Pd(111)", "note": "Its own record lists a doubt.", "PBEsol": 0.548, "r²SCAN+rVV10": 0.607, "RPBE": 0.479}], "agreement": {"margin": 0.02, "all methods": {"on_each_member's_sign": {"agree": 3, "disagree": 0}, "on_each_pair's_order": {"agree": 3, "disagree": 0}}, "r²SCAN+rVV10 against PBEsol": {"on_each_member's_sign": {"agree": 3, "disagree": 0}, "on_each_pair's_order": {"agree": 3, "disagree": 0}, "mean_difference": 0.0603, "mean_absolute_difference_as_percent_of_the_mean_size": 12.6, "mean_absolute_difference_in_changes_between_members_as_percent_of_their_mean_size": 13.0}, "RPBE against PBEsol": {"on_each_member's_sign": {"agree": 3, "disagree": 0}, "on_each_pair's_order": {"agree": 3, "disagree": 0}, "mean_difference": -0.076, "mean_absolute_difference_as_percent_of_the_mean_size": 15.9, "mean_absolute_difference_in_changes_between_members_as_percent_of_their_mean_size": 13.9}}}, {"quantity": "Ehrlich–Schwoebel barrier, by exchange, in eV", "methods_and_checks": ["Plane-wave PAW in the DFT code. Sites and paths were searched on a learned potential that was corrected to each member's first method, and were converged in every semilocal one, while any hybrid's values are single points. The steps lie only four to six rows apart, and wider terraces weren't tried. That, the slab's thinness and its k-mesh can each move a small value by a large part of itself. An Ehrlich–Schwoebel barrier is the descent's saddle less that of the terrace's hop. Against 5 measured barriers along steps, r²SCAN+rVV10's median error is 35% (0.27 eV), and against 10 measured Ehrlich–Schwoebel barriers it is 0.15 eV (120% of their mean size), with 0.68 eV the worst. PBEsol's are 39% and 136%, and RPBE's 30% and 98%. Always guessing the median measured value would err by 18% and 0.05 eV (44%), so both miss our marks. It was noticed afterwards that one measured descent probably counts from a trap at the step's brink. Counted so, r²SCAN+rVV10's median error falls to 0.10 eV (85%), which still misses. Real steps have kinks, at which descent can be easier."], "members": [{"member": "a B step (with a triangular microfacet) of Pd(111)", "note": "Its own record lists a doubt.", "PBEsol": 0.107, "r²SCAN+rVV10": 0.083, "RPBE": 0.078}, {"member": "a close-packed step of Pd(100)", "note": "Its own record lists a doubt.", "PBEsol": -0.36, "r²SCAN+rVV10": -0.232, "RPBE": -0.306}, {"member": "an A step (with a square microfacet) of Pd(111)", "note": "Its own record lists a doubt.", "PBEsol": 0.191, "r²SCAN+rVV10": 0.243, "RPBE": 0.176}], "agreement": {"margin": 0.02, "all methods": {"on_each_member's_sign": {"agree": 3, "disagree": 0}, "on_each_pair's_order": {"agree": 3, "disagree": 0}}, "r²SCAN+rVV10 against PBEsol": {"on_each_member's_sign": {"agree": 3, "disagree": 0}, "on_each_pair's_order": {"agree": 3, "disagree": 0}, "mean_difference": 0.052, "mean_absolute_difference_as_percent_of_the_mean_size": 31.0, "mean_absolute_difference_in_changes_between_members_as_percent_of_their_mean_size": 27.6}, "RPBE against PBEsol": {"on_each_member's_sign": {"agree": 3, "disagree": 0}, "on_each_pair's_order": {"agree": 3, "disagree": 0}, "mean_difference": 0.00333, "mean_absolute_difference_as_percent_of_the_mean_size": 14.9, "mean_absolute_difference_in_changes_between_members_as_percent_of_their_mean_size": 15.1}}}, {"quantity": "energy at the step's foot, from the terrace, in eV", "methods_and_checks": ["Plane-wave PAW in the DFT code. Sites and paths were searched on a learned potential that was corrected to each member's first method, and were converged in every semilocal one, while any hybrid's values are single points. The steps lie only four to six rows apart, and wider terraces weren't tried. That, the slab's thinness and its k-mesh can each move a small value by a large part of itself. It is negative where the step's foot binds the adatom more strongly than the terrace does. It wasn't checked against measurements."], "members": [{"member": "a B step (with a triangular microfacet) of Pd(111)", "note": "Its own record lists a doubt.", "PBEsol": -0.829, "r²SCAN+rVV10": -0.794, "RPBE": -0.624}, {"member": "a close-packed step of Pd(100)", "note": "Its own record lists a doubt.", "PBEsol": -0.385, "r²SCAN+rVV10": -0.376, "RPBE": -0.3}, {"member": "an A step (with a square microfacet) of Pd(111)", "note": "Its own record lists a doubt.", "PBEsol": -0.926, "r²SCAN+rVV10": -0.849, "RPBE": -0.724}], "agreement": {"margin": 0.02, "all methods": {"on_each_member's_sign": {"agree": 3, "disagree": 0}, "on_each_pair's_order": {"agree": 3, "disagree": 0}}, "r²SCAN+rVV10 against PBEsol": {"on_each_member's_sign": {"agree": 3, "disagree": 0}, "on_each_pair's_order": {"agree": 3, "disagree": 0}, "mean_difference": 0.0403, "mean_absolute_difference_as_percent_of_the_mean_size": 5.7, "mean_absolute_difference_in_changes_between_members_as_percent_of_their_mean_size": 12.6}, "RPBE against PBEsol": {"on_each_member's_sign": {"agree": 3, "disagree": 0}, "on_each_pair's_order": {"agree": 3, "disagree": 0}, "mean_difference": 0.164, "mean_absolute_difference_as_percent_of_the_mean_size": 23.0, "mean_absolute_difference_in_changes_between_members_as_percent_of_their_mean_size": 22.2}}}, {"quantity": "adsorption energy at the step's foot, in eV", "methods_and_checks": ["Plane-wave PAW in the DFT code. Sites and paths were searched on a learned potential that was corrected to each member's first method, and were converged in every semilocal one, while any hybrid's values are single points. The steps lie only four to six rows apart, and wider terraces weren't tried. That, the slab's thinness and its k-mesh can each move a small value by a large part of itself. An adsorption energy is from the clean slab and the free atom, and is negative where the atom binds. Against 26 measured adsorption energies of metal atoms, nearly all on metals, r²SCAN+rVV10's median error is 26% (0.53 eV; always guessing the measured median gives 15%), and it binds too strongly in 21. That misses our mark of 10%."], "members": [{"member": "a B step (with a triangular microfacet) of Pd(111)", "note": "Its own record lists a doubt.", "PBEsol": -4.784, "r²SCAN+rVV10": -4.49, "RPBE": -3.575}, {"member": "a close-packed step of Pd(100)", "note": "Its own record lists a doubt.", "PBEsol": -4.897, "r²SCAN+rVV10": -4.572, "RPBE": -3.689}, {"member": "an A step (with a square microfacet) of Pd(111)", "note": "Its own record lists a doubt.", "PBEsol": -4.888, "r²SCAN+rVV10": -4.567, "RPBE": -3.687}], "agreement": {"margin": 0.02, "all methods": {"on_each_member's_sign": {"agree": 3, "disagree": 0}, "on_each_pair's_order": {"agree": 2, "disagree": 0, "too_close_to_tell": 1}}, "r²SCAN+rVV10 against PBEsol": {"on_each_member's_sign": {"agree": 3, "disagree": 0}, "on_each_pair's_order": {"agree": 2, "disagree": 0, "too_close_to_tell": 1}, "mean_difference": 0.313, "mean_absolute_difference_as_percent_of_the_mean_size": 6.5, "mean_absolute_difference_in_changes_between_members_as_percent_of_their_mean_size": 27.4}, "RPBE against PBEsol": {"on_each_member's_sign": {"agree": 3, "disagree": 0}, "on_each_pair's_order": {"agree": 2, "disagree": 0, "too_close_to_tell": 1}, "mean_difference": 1.21, "mean_absolute_difference_as_percent_of_the_mean_size": 24.8, "mean_absolute_difference_in_changes_between_members_as_percent_of_their_mean_size": 7.1}}}]}